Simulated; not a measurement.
{"formula": "La6AgSi2", "space_group": "Immm", "property": "relaxed structure and formation energy", "method": {"name": "r²SCAN", "program": "dft", "known_error": "On alloys and other crystals with few anions or none in our tests, it missed measured formation enthalpies by 0.05 eV per atom and volumes by 1.5% on average. Its competing phases and elements may have used any of our builds. Put on one zero, their energies agreed within 0.13 meV per atom in nine of ten, but about one magnetic run in fifty ended in another state."}, "notes": ["A learned potential took the relaxation's first steps, and DFT finished it. No distortion of lower symmetry was looked for, except any that an order of spins or orbitals brings, so the crystal may be unstable against one.", "The hull is built from a list of measured and predicted phases of these elements, in the same method. Most of those were relaxed by a learned potential and then loosely by DFT, which in a few left the potential's cell as it was.", "In our tests the cohesive energies of 22 transition metals missed by 0.4 eV per atom on average, and a compound carries its elements' errors in proportion.", "The states at the Fermi level are averaged over about 0.1 eV.", "A label such as La1 counts that element's sites, in the structure's order.", "The formation energy is relative to double hcp La, fcc Ag and diamond Si.", "Our list of phases has no other structure of this formula, so none was compared."], "caution": "Some of these results are doubtful; see the notes after them.", "values": {"formation_energy_eV_per_atom": -0.43, "energy_above_hull_meV_per_atom": 31, "cohesive_energy_eV_per_atom": 4.41, "band_gap_eV": 0.0, "states_at_fermi_level_per_eV_per_atom": 0.95, "unenhanced_sommerfeld_coefficient_mJ_per_K2_per_mol_of_atoms": 2.25, "density_g_per_cm3": 5.93, "volume_Å3_per_atom": 31.02, "magnetic_order": "ferromagnetic", "kind_of_order_is_decided_in_this_method": false, "net_moment_μB_per_formula_unit": 0.48, "dimensions_of_bonding": 3, "is_polar": false, "nearest_neighbours_Å": {"Si–Si": 2.39, "La–Si": 3.06, "La–Ag": 3.23}, "neighbours": {"La1": "2 Si at 3.08 and 3.47 Å, 2 Ag at 3.28 and 3.37 Å and 8 La at 3.78 to 3.88 Å", "La2": "3 Si (1 at 3.06 and 2 at 3.14 Å), 10 La at 3.50 to 4.02 Å and 1 Ag at 3.55 Å", "La3": "3 Si (2 at 3.20 and 1 at 3.25 Å), 2 Ag at 3.23 and 4.21 Å and 9 La at 3.51 to 3.95 Å", "Ag1": "8 La (4 at 3.23 and 4 at 3.37 Å)", "Ag2": "12 La (4 at 3.28, 4 at 3.55 and 4 at 4.21 Å) [distorted icosahedron]", "Si1": "8 La (2 at 3.08, 4 at 3.14 and 2 at 3.25 Å)", "Si2": "1 Si at 2.39 Å and 8 La (2 at 3.06, 4 at 3.20 and 2 at 3.47 Å)"}, "shortest_distances_of_other_pairs_Å": {"Ag–Si": 3.56}, "lowest_mixture_of_other_formulas": [{"formula": "La5Si3", "space_group": "I4/mcm", "share_of_atoms": 0.593, "formation_energy_eV_per_atom": -0.676, "structure_is_from": "the Materials Project"}, {"formula": "La2Ag", "space_group": "Pnma", "share_of_atoms": 0.333, "formation_energy_eV_per_atom": -0.181, "structure_is_by_analogy": true}, {"formula": "La", "share_of_atoms": 0.074}], "energy_above_that_mixture_meV_per_atom": 31}, "structure": {"cell": {"a": 10.186, "b": 10.445, "c": 10.495}, "sites": [["La", "8l", 0, 0.195, 0.2554], ["La", "8m", 0.3028, 0, 0.333], ["La", "8n", 0.2656, 0.1682, 0], ["Ag", "2a", 0, 0, 0], ["Ag", "2c", 0.5, 0.5, 0], ["Si", "4g", 0, 0.3411, 0], ["Si", "4j", 0.5, 0, 0.1137]], "relaxed_in": "r²SCAN", "before_relaxation": {"source": "a calculated one from the Alexandria database", "space_group": "Immm", "cell": {"a": 10.182, "b": 10.216, "c": 10.518}, "sites": [["La", "8l", 0, 0.2023, 0.2486], ["La", "8m", 0.2956, 0, 0.3247], ["La", "8n", 0.2683, 0.1737, 0], ["Ag", "2a", 0, 0, 0], ["Ag", "2c", 0.5, 0.5, 0], ["Si", "4g", 0, 0.3679, 0], ["Si", "4j", 0.5, 0, 0.1139]]}}, "notes_on_the_results": {"notes": ["The magnetic order is undecided, since a rougher run with opposed spins, which are slight within the atomic spheres, ended near or below parallel spins and wasn't followed up. DFT often gives a metal weak moments that the real one lacks, so this one's may not be real."]}, "run_times": {"relaxation_and_ground_state": ["The learned potential PET-MAD, first guess at the structure, which DFT may not use (18 atoms): 13 s on 4 vCPUs (AMD EPYC).", "r²SCAN single point, 2 runs (18 atoms): 20 s (72 k-points, light settings) and 2.3 min (3×3×3 k-mesh, spin-polarised) on 4 vCPUs (AMD EPYC).", "r²SCAN single point, 9 runs: from 20 s (18 atoms, 192 k-points) to 2.7 min (18 atoms, 72 k-points, spin-polarised, light settings) on 16 vCPUs (AMD EPYC), summing to 12 min.", "r²SCAN relaxation (18 atoms, 72 k-points, spin-polarised, 8 steps): 2.3 min on 16 vCPUs (AMD EPYC).", "r²SCAN single point with band energies (18 atoms, 192 k-points, bands at 107 k-points, spin-polarised): 3.3 min on 16 vCPUs (AMD EPYC).", "Together these used 4.9 vCPU-hours."]}}